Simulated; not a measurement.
{"formula": "Ca2Ni3RhSb4", "space_group": "P-4m2", "property": "Bader charges", "method": {"name": "r²SCAN, with Bader's analysis of the density", "program": "our DFT code", "known_error": "In our tests on over 100 crystals, our DFT code's and VASP's mean charges of an element differed by 0.01 e in the median, and by about 0.3 e at most, in perchlorates, where our DFT code's match a calculation with all the electrons."}, "notes": ["Sites are numbered by element in the order of the structure's list, and are given only where an element's atoms differ by 0.05 e or more.", "A Bader charge is not an oxidation state: in a salt it's usually smaller, and in an alloy it also counts how the atoms share the space.", "Our own script averages the atoms' charges, and gives any maximum of the density on a bond between two like atoms of a non-metal or metalloid to those atoms.", "Electrons between the atoms, as in an electride, count as an atom's unless the density has a maximum there.", "The values leave out spin–orbit coupling."], "structure": {"cell": {"a": 4.442, "c": 10.182}, "sites": [["Ca", "2g", 0, 0.5, 0.2422], ["Ni", "1a", 0, 0, 0], ["Ni", "2g", 0, 0.5, 0.6233], ["Rh", "1b", 0.5, 0.5, 0], ["Sb", "1c", 0.5, 0.5, 0.5], ["Sb", "1d", 0, 0, 0.5], ["Sb", "2g", 0, 0.5, 0.8676]], "relaxed_in": "r²SCAN", "starting_structure": "a calculated one from the Alexandria database"}, "values": {"mean_charges_e": {"Ca": 1.43, "Ni": -0.39, "Rh": -0.77, "Sb": -0.23}, "charges_of_unlike_sites_e": {"Ni1": -0.23, "Ni2": -0.47, "Sb1": -0.19, "Sb2": -0.18, "Sb3": -0.28}, "mean_basin_volumes_Å3": {"Ca": 14.2, "Ni": 16.2, "Rh": 21.6, "Sb": 25.6}}, "ground_state": {"method": "r²SCAN", "program": "our DFT code", "energy_above_hull_meV_per_atom": 30, "magnetic_order": "none"}, "run_times": {"this_property": ["Our DFT code, r²SCAN single point with Bader charges (10 atoms, 432 k-points): 1.7 min on 4 vCPUs (Intel Xeon)."]}}